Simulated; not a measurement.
{"formula": "BaAg2SnSe2S2", "space_group": "C2", "property": "Pockels effect", "method": {"name": "r²SCAN perturbation theory for χ⁽²⁾, the Raman tensors and the Born charges, and r²SCAN+rVV10 finite displacements for the vibrations at Γ, in a clamped cell at 0 K and at low optical frequency", "program": "The DFT code, with our own scripts for combining those by Veithen, Gonze and Ghosez's formula", "known_error": "In our tests on three crystals whose gaps in r²SCAN are under 1.5 eV, CdSe's r was 0.9 times the measured one, GaAs's 1.4 times, and CuCl's had the wrong sign."}, "notes": ["r is in Voigt's notation, with x along a, y along b and z normal to both. Symmetry gives the entries that aren't listed, and all change sign in the inverted crystal.", "Each largest value is over all polarisations of the light and directions of the field. The field's sense, which isn't given, is the one that makes r positive, and its parts' signs follow that.", "A field E changes the refractive index n by −n³rE/2.", "The electrons' and the ions' parts are given for the six largest entries only.", "Where a cation has a lone pair, as Pb, Bi and Sn can, r²SCAN can greatly overstate the polar distortion, as it did in PbTiO₃ and Sn₂P₂S₆.", "The values leave out spin–orbit coupling.", "The remaining notes are on the crystal's structure and ground state.", "r²SCAN+rVV10 puts Cu's and Ag's filled d levels too high, so such a compound's gap is typically 0.6 to 1.1 eV too narrow, and can close."], "structure": {"cell": {"a": 10.749, "b": 7.295, "c": 7, "beta": 130.13}, "sites": [["Ag", "4c", 0.183, 0, 0.1677], ["Ba", "2a", 0, 0.4966, 0], ["Sn", "2b", 0, 0.0166, 0.5], ["Se", "4c", 0.1719, 0.8072, 0.465], ["S", "4c", 0.1713, 0.2009, 0.8723]], "relaxed_in": "r²SCAN+rVV10", "starting_structure": "a calculated one from the Open Quantum Materials Database"}, "values": {"largest_r_pm_per_V": 5.18, "largest_n3r_pm_per_V": 87.6, "largest_n3r_over_the_permittivity_along_the_field_pm_per_V": 7.46, "of_the_largest_r": {"light_polarised": "at θ = 42° from z and φ = 75° from x", "field": "at θ = 34° from z and φ = 124° from x", "electrons_part_pm_per_V": 1.35, "ions_part_pm_per_V": 3.82, "clamped_permittivity_along_the_field": 12.1, "vibrations_that_give_most": [{"frequency_cm-1": 54, "part_pm_per_V": 2.03, "kinetic_energy": "58% on Ag and 19% on Ba"}, {"frequency_cm-1": 120, "part_pm_per_V": 0.77, "kinetic_energy": "52% on Se, 24% on Ba and 16% on S"}]}, "of_the_largest_n3r_over_the_permittivity": {"light_polarised": "at θ = 42° from z and φ = 87° from x", "field": "at θ = 21° from z and φ = 103° from x", "refractive_index": 2.584, "r_pm_per_V": 4.93, "electrons_part_pm_per_V": 1.41, "ions_part_pm_per_V": 3.52, "clamped_permittivity_along_the_field": 11.4, "vibrations_that_give_most": [{"frequency_cm-1": 54, "part_pm_per_V": 1.66, "kinetic_energy": "58% on Ag and 19% on Ba"}, {"frequency_cm-1": 120, "part_pm_per_V": 0.74, "kinetic_energy": "52% on Se, 24% on Ba and 16% on S"}]}, "r_pm_per_V": {"r43": -4.23, "r32": -4.16, "r12": 3.5, "r61": 3.32, "r63": -1.03, "r41": 0.93, "r22": -0.53, "r52": 0.1}, "electrons_parts_pm_per_V": {"r43": -1.39, "r32": -1.4, "r12": 0.85, "r61": 0.8, "r63": 0.01, "r41": 0.22}, "ions_parts_pm_per_V": {"r43": -2.84, "r32": -2.76, "r12": 2.65, "r61": 2.52, "r63": -1.04, "r41": 0.7}, "refractive_indices_for_light_polarised": {"at θ = 51° from z and φ = 0° from x": 2.431, "along b": 2.607, "along c": 2.695}}, "ground_state": {"method": "r²SCAN+rVV10", "program": "dft", "energy_above_hull_meV_per_atom": 4, "magnetic_order": "none"}, "notes_on_the_results": {"notes": ["The electrons' response keeps r²SCAN's own gap, which is about 0.6 eV on its k-mesh, though a mesh can miss the band edges. The cell is clamped, as above its acoustic resonances, so the part that a piezoelectric strain adds is left out.", "The product n³r is largest for about the same light and field as r."]}, "run_times": {"this_property": ["r²SCAN DFPT Raman tensors and χ⁽²⁾ with their ground state (8 atoms, 4×4×4 k-mesh, 294-point k-mesh for the density and further k-points of its own for the field's response): 6.1 min on 16 vCPUs (AMD EPYC).", "r²SCAN+rVV10 finite-difference Γ-point phonons with their ground state (8 atoms, 108 k-points): 1.8 min on 16 vCPUs (AMD EPYC).", "r²SCAN DFPT permittivity and Born charges with their ground state (8 atoms, 108 k-points, further k-points of its own for the field's response): 39 s on 16 vCPUs (AMD EPYC).", "Together these used 2.3 vCPU-hours."]}}